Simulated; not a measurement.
{"formula": "Ca3Ag4Sn4", "space_group": "Immm", "property": "plasma frequency and Fermi velocity", "method": {"name": "r²SCAN", "program": "The DFT code and BoltzTraP2 26.3.1", "known_error": "In our tests on 28 metals, its plasma frequencies missed the measured ones by 13% in the median and were mostly too high, most of all in the magnets Fe and FeSn, at 1.7 and 2.6 times the measured."}, "notes": ["BoltzTraP2 interpolated the bands from 433 irreducible k-points. The sums over the Fermi surface are at 300 K, without spin–orbit coupling. The plasma frequency is Drude's, unscreened. All electrons are taken to have one mean free path λ, which isn't calculated. Correlations that make electrons heavier are left out.", "The remaining notes are on the crystal's structure and ground state.", "r²SCAN puts grey tin, the reference for Sn, about 0.1 eV per atom too far below white tin, the metal (against the real difference in Mehl et al., arXiv:2010.07168). So a metal's formation energy can be about 0.1 eV too high for each Sn atom, as our fit to measured intermetallics also finds, with a wide scatter. That changes its energy above the hull only where elemental Sn is a competing phase."], "structure": {"cell": {"a": 3.749, "b": 4.806, "c": 29.499}, "sites": [["Ca", "2a", 0, 0, 0], ["Ca", "4j", 0.5, 0, 0.3558], ["Ag", "4i", 0, 0, 0.2615], ["Ag", "4j", 0.5, 0, 0.094], ["Sn", "4i", 0, 0, 0.4506], ["Sn", "4j", 0.5, 0, 0.1872]], "relaxed_in": "r²SCAN", "starting_structure": "a calculated one from the Alexandria database"}, "values": {"plasma_frequency_eV": 4.52, "rms_fermi_velocity_1e5_m_per_s": 8.67, "resistivity_times_mean_free_path_1e-16_ohm_m2": 22.2, "lowest_plasma_frequency_eV": 1.92, "highest_plasma_frequency_eV": 6.61, "resistivity_times_mean_free_path_along_best_axis_1e-16_ohm_m2": 11.4, "resistivity_times_mean_free_path_along_worst_axis_1e-16_ohm_m2": 104}, "ground_state": {"method": "r²SCAN", "program": "dft", "energy_above_hull_meV_per_atom": 37, "magnetic_order": "none"}, "notes_on_the_results": {"notes": ["The plasma frequency is 6.61 eV along a, 3.73 along b and 1.92 along c, with a root mean square of 4.52. On their own k-mesh, these sums have 0.25 states per eV and atom at the Fermi level.", "The resistivity times λ is 11.4 × 10⁻¹⁶ Ω m² along a, 26.4 along b and 104 along c, with a harmonic mean of 22.2."]}, "run_times": {"this_property": ["r²SCAN single point with band energies, 5 runs (11 atoms, 192 k-points): from 12 s (bands at 70 k-points) to 44 s (bands at 320 k-points) on 16 vCPUs (AMD EPYC), summing to 2.5 min.", "BoltzTraP2, band interpolation and Boltzmann transport, 3 runs (11 atoms, 7 bands): from 4 s (70 irreducible k-points) to 9 s (433 irreducible k-points) on 4 vCPUs (AMD EPYC), summing to 18 s.", "Together these used 41 vCPU-minutes."]}}